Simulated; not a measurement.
{"formula": "BaYBr4", "space_group": "C2/c", "property": "Bader charges", "method": {"name": "r²SCAN+rVV10, with Bader's analysis of the density", "program": "our DFT code", "known_error": "In our tests on over 100 crystals, our DFT code's and VASP's mean charges of an element differed by 0.01 e in the median, and by about 0.3 e at most, in perchlorates, where our DFT code's match a calculation with all the electrons."}, "notes": ["A Bader charge is not an oxidation state: in a salt it's usually smaller, and in an alloy it also counts how the atoms share the space.", "Our own script averages the atoms' charges, and gives any maximum of the density on a bond between two like atoms of a non-metal or metalloid to those atoms.", "Electrons between the atoms, as in an electride, count as an atom's unless the density has a maximum there."], "caution": "The crystal's structure or ground state is in some doubt; see the notes after the results.", "structure": {"cell": {"a": 9.432, "b": 13.857, "c": 6.652, "beta": 120.41}, "sites": [["Ba", "4e", 0, 0.1362, 0.25], ["Y", "4e", 0, 0.4985, 0.25], ["Br", "8f", 0.112, 0.3298, 0.5837], ["Br", "8f", 0.2113, 0.0647, 0.7938]], "relaxed_in": "r²SCAN+rVV10", "starting_structure": "a calculated one from the Alexandria database"}, "values": {"mean_charges_e": {"Ba": 1.56, "Y": 1.56, "Br": -0.78}, "mean_basin_volumes_Å3": {"Ba": 27.2, "Y": 16.8, "Br": 35.5}}, "ground_state": {"method": "r²SCAN+rVV10", "program": "our DFT code", "energy_above_hull_meV_per_atom": 54, "magnetic_order": "none"}, "notes_on_the_results": {"notes": ["The remaining notes are on the crystal's structure and ground state.", "The ground state's bands, in r²SCAN+rVV10, touch or overlap only slightly, and that functional can close a real gap."]}, "run_times": {"this_property": ["Our DFT code, r²SCAN+rVV10 single point with Bader charges (12 atoms, 240 k-points): 13 s on 16 vCPUs (AMD EPYC)."]}}